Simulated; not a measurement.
{"formula": "Ba2ScPd4Sb3", "space_group": "P-4m2", "property": "electric field gradients and quadrupole couplings", "method": {"name": "r²SCAN", "program": "our DFT code", "known_error": "In our tests on 74 crystals, 83 quadrupole couplings of various elements lay typically 10% from the measured ones, and within 25% four times in five, though small ones can be far off."}, "notes": ["The gradients are for atoms at rest. Vzz is the tensor's principal value of largest size. A coupling is the size of eQVzz/h, for the isotope's tabulated quadrupole moment Q (Stone, IAEA, INDC(NDS)-0833, 2021). A site's number counts its element's sites in the structure's order.", "Spin–orbit coupling is left out, which can move the gradients at and beside Sb. In our tests it moved some heavy elements' by next to nothing, and Bi's in Bi₂Se₃ by over half."], "caution": "Some of these results are doubtful; see the notes after them.", "structure": {"cell": {"a": 4.661, "c": 11.135}, "sites": [["Ba", "2g", 0, 0.5, 0.2631], ["Sc", "1a", 0, 0, 0], ["Pd", "1c", 0.5, 0.5, 0.5], ["Pd", "1d", 0, 0, 0.5], ["Pd", "2g", 0, 0.5, 0.8699], ["Sb", "1b", 0.5, 0.5, 0], ["Sb", "2g", 0, 0.5, 0.6247]], "relaxed_in": "r²SCAN", "starting_structure": "a calculated one from the Alexandria database"}, "values": {"sites": {"Ba": {"Vzz_1e21_V_per_m2": 4.71, "asymmetry": 0.03, "isotope": "137Ba", "quadrupole_coupling_size_MHz": 26.9, "highest_NQR_line_MHz": 13.4}, "Sc": {"Vzz_1e21_V_per_m2": 3.56, "asymmetry": 0.0, "isotope": "45Sc", "quadrupole_coupling_size_MHz": 18.9, "highest_NQR_line_MHz": 4.06}, "Pd1": {"Vzz_1e21_V_per_m2": 3.22, "asymmetry": 0.0, "isotope": "105Pd", "quadrupole_coupling_size_MHz": 51.3, "highest_NQR_line_MHz": 15.4}, "Pd2": {"Vzz_1e21_V_per_m2": 1.68, "asymmetry": 0.0, "isotope": "105Pd", "quadrupole_coupling_size_MHz": 26.9, "highest_NQR_line_MHz": 8.06}, "Pd3": {"Vzz_1e21_V_per_m2": 15.3, "asymmetry": 0.3, "isotope": "105Pd", "quadrupole_coupling_size_MHz": 244, "highest_NQR_line_MHz": 71.8}, "Sb1": {"Vzz_1e21_V_per_m2": -0.68, "asymmetry": 0.0, "Vzz_axis": "along c", "isotope": "121Sb", "quadrupole_coupling_size_MHz": 8.99, "highest_NQR_line_MHz": 2.7}, "Sb2": {"Vzz_1e21_V_per_m2": -5.73, "asymmetry": 0.77, "Vzz_axis": "at right angles to c", "isotope": "121Sb", "quadrupole_coupling_size_MHz": 75.2, "highest_NQR_line_MHz": 20.7}}}, "ground_state": {"method": "r²SCAN", "program": "our DFT code", "energy_above_hull_meV_per_atom": 99, "magnetic_order": "none"}, "notes_on_the_results": {"notes": ["At Sb1, a coarser mesh of k-points changes the gradient by 12%.", "By Löwdin's projections, Sb1's p orbital along the axis of Vzz holds 1.23 electrons, and the two across it 1.28 each on average; Sb2's p orbital along the axis of Vzz holds 1.21 electrons, and the two across it 1.16 each on average. These counts move charge from anions to cations, so they compare only between sites with like neighbours, and to about 0.03 electron. In our tests an imbalance of under 0.2 electron followed the gradient poorly.", "The gradient at Pd1, Pd2 and Pd3 is what is left of large parts that cancel. In our repeats of gradients over 0.3 × 10²¹ V/m² that passed our other checks, our DFT code's and VASP's sizes differed by over a quarter at 3 of 36 sites of Pd and 12 of 55 of Pt.", "At Ba, Sc, Pd1, Pd2 and Pd3, a coarser mesh of k-points may change the gradient by up to a quarter, or by 0.04 × 10²¹ V/m² where it is small."]}, "run_times": {"this_property": ["Our DFT code, r²SCAN single point with electric field gradients, 2 runs (10 atoms): 25 s (768 k-points) and 29 s (1,620 k-points) on 16 vCPUs (Intel Xeon).", "Our DFT code, r²SCAN single point (10 atoms, 384 k-points): 92 s on 4 vCPUs (Intel Xeon).", "Together these used 21 vCPU-minutes."]}}